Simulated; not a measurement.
{"formula": "Co3TiO8", "space_group": "P6_3mc", "property": "altermagnetism and spin splitting", "method": {"name": "r²SCAN+U (U = 2.3 eV on Co and 1.4 eV on Ti)", "program": "dft", "known_error": "Its classing of a given order agreed with a second analysis for all 137 antiferromagnets in our tests, so it is as sure as the calculated order and structure."}, "notes": ["In the calculated order, spins are parallel out to 2.77 Å, and opposed in 2/3 of the Co–Co pairs at 2.81 Å. The real crystal's pattern can be another.", "The remaining notes are on the crystal's structure and ground state.", "In our tests on oxides, the gap in r²SCAN with a U missed measured ones by 0.5 eV on average, and was about as often too wide as too narrow.", "r²SCAN+U can choose the wrong magnetic order, or give one to a crystal that really has none."], "caution": "The crystal's structure or ground state is in some doubt; see the notes after the results.", "values": {"is_altermagnet": false, "largest_spin_moment_within_a_sphere_μB": 0.96, "best_other_order_less_best_altermagnet_meV_per_magnetic_atom": -1.9}, "structure": {"cell": {"a": 5.58, "c": 8.843}, "sites": [["Co", "6c", 0.1678, 0.8322, 0], ["Ti", "2b", "1/3", "2/3", 0.2814], ["O", "2a", 0, 0, 0.1084], ["O", "2b", "1/3", "2/3", 0.8891], ["O", "6c", 0.1631, 0.8369, 0.3911], ["O", "6c", 0.4816, 0.5184, 0.1181]], "relaxed_in": "r²SCAN+U (U = 2.3 eV on Co and 1.4 eV on Ti)", "starting_structure": "a calculated one from the Materials Project"}, "ground_state": {"method": "r²SCAN+U", "program": "dft", "energy_above_hull_meV_per_atom": 176, "magnetic_order": "antiferromagnetic"}, "notes_on_the_results": {"notes": ["It isn't an altermagnet, since a translation takes one spin's atoms to the other's, which makes the two spins' bands the same at every k-point. Of the orders that were searched, the best altermagnet lies 1.9 meV per Co higher. That compares the best order of each sort on the structure and k-points of the search's rougher runs, and so leaves out what each gains by relaxing.", "The remaining notes are on the crystal's structure and ground state.", "Learned potentials relaxed some other structures of this formula and put them higher, and DFT didn't calculate them, so one may still be lower."]}}